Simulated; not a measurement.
{"formula": "Ti4TaB6", "space_group": "Cmmm", "property": "orbital make-up of the electronic states", "method": {"name": "r²SCAN, with Löwdin's projections of the states", "program": "our DFT code", "known_error": "In our tests on 61 crystals, our DFT code and VASP agreed within 0.05 eV on a centre and 1 point on a share nine times in ten, but another choice of orbitals often changes a share by 10 to 60% of itself, and typically moves a centre by 0.1 eV, or by 0.3 for an early metal's d and 0.7 for a metal's p."}, "notes": ["Our DFT code projects the states on free atoms' orbitals, made orthogonal by Löwdin's method, and our own script averages over energy, so counts and shares are approximate.", "A shell's centre is the mean energy of the middle 80% of its filled states, over all its element's atoms, and its marks are the means around their 10% and 90% points. Its count includes its share of the bonds, so a formally empty shell has one too.", "Energies are from the Fermi level, and states are counted down to −17 eV. A shell may have gaps between its marks, so its centre is a mean and needn't be a level. Weight in a distant band can pull a mark far out, and the centre too.", "Densities of states are of both spins, and are converged to about 5%, except beside narrow peaks and in dips. Those at the Fermi level are averaged over about 0.1 eV, so beside a steep edge they take in its tail.", "The rest of the states lies in shells that aren't named, such as most elements' outer s, or in no orbital, as between the atoms. Most metals' empty p shells aren't projected on, so their neighbours' counts and shares take in part of that weight.", "These states are calculated without spin–orbit coupling, which would split Ta 5d."], "values": {"filled_shells": {"Ti 3d": {"electrons_per_atom": 2.8, "centre_eV": -1.85, "lower_mark_eV": -5.5, "upper_mark_eV": -0.3}, "Ta 5d": {"electrons_per_atom": 3.9, "centre_eV": -4.24, "lower_mark_eV": -9.7, "upper_mark_eV": -1.2}, "B 2p": {"electrons_per_atom": 2.6, "centre_eV": -4.25, "lower_mark_eV": -8.9, "upper_mark_eV": -1.6}}, "states_at_the_fermi_level_per_eV_per_atom": 0.41, "mean_states_per_eV_per_atom_in_ranges_from_the_fermi_level": {"−1.5 to 0 eV": 0.45, "−0.3 to 0 eV": 0.43, "0 to 0.3 eV": 0.34, "0 to 1.5 eV": 0.29}, "shares_at_the_fermi_level_percent": {"Ti 3d": 75, "B 2p": 11, "Ta 5d": 10, "the rest": 4}, "states_at_the_fermi_level_per_eV_per_atom_of_its_element": {"Ti 3d": 0.84, "Ta 5d": 0.45, "B 2p": 0.081}}, "structure": {"cell": {"a": 3.05, "b": 22.283, "c": 3.278}, "sites": [["Ti", "4i", 0, 0.3848, 0], ["Ti", "4j", 0, 0.1949, 0.5], ["Ta", "2a", 0, 0, 0], ["B", "4i", 0, 0.2719, 0], ["B", "4j", 0, 0.0832, 0.5], ["B", "4j", 0, 0.4591, 0.5]], "relaxed_in": "r²SCAN", "starting_structure": "a calculated one from the Open Quantum Materials Database"}, "ground_state": {"method": "r²SCAN", "program": "our DFT code", "energy_above_hull_meV_per_atom": 41, "magnetic_order": "none"}, "notes_on_the_results": {"notes": ["Within 1.5 eV of the Fermi level the density of states, per eV and atom and averaged over about 0.1 eV, is highest (0.78) at −0.45 eV. It stays above half of that from −0.72 to +0.03 eV. Within 1.5 eV of the Fermi level it is lowest (0.17) at +0.80 eV."]}, "run_times": {"this_property": ["Our DFT code, r²SCAN single point with density of states (11 atoms, 1,584 k-points, 9,680-point k-mesh for the density of states): 49 s on 16 vCPUs (AMD EPYC)."]}}